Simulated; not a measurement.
{"formula": "ZrCl4", "space_group": "P2/c", "property": "effective masses", "method": {"name": "r²SCAN+rVV10 without spin–orbit coupling or phonons, as the bare bands' conductivity masses, averaged over each edge's carriers at 300 K", "program": "The DFT code and BoltzTraP2 26.3.1"}, "notes": ["A carrier's mass is the harmonic mean over directions.", "The distance to the next band is the least at one k-point, among the states within 0.1 eV of the edge.", "Coordinates of k are in the reciprocal axes of the conventional cell.", "The remaining notes are on the crystal's structure and ground state.", "The gap of a halide in r²SCAN+rVV10 is typically 25 to 35% too narrow, by our tests."], "caution": "Some of these results are doubtful; see the notes after them.", "values": {"electron_mass_mₑ": 4.5, "electron_masses_by_direction_mₑ": {"along c": 3.1, "along b": 5.5, "normal to the bc plane": 6.3}, "electron_density_of_states_mass_mₑ": 6.9, "effective_density_of_conduction_states_at_300_K_per_cm3": 4.5e+20, "conduction_bottom_at": "near k = (0.34, 0, −0.47)", "distance_to_the_next_conduction_band_eV": 0.0, "hole_mass_mₑ": 2.6, "hole_masses_by_direction_mₑ": {"along b": 1.8, "at 32° from the normal to the bc plane": 1.9, "at 32° from c": 40}, "hole_density_of_states_mass_mₑ": 5.3, "effective_density_of_valence_states_at_300_K_per_cm3": 3.1e+20, "valence_top_at": "Γ", "distance_to_the_next_valence_band_eV": 0.0}, "structure": {"cell": {"a": 6.307, "b": 7.341, "c": 6.214, "beta": 109.05}, "sites": [["Zr", "2e", 0, 0.1672, 0.25], ["Cl", "4g", 0.2306, 0.1093, 0.9973], ["Cl", "4g", 0.2572, 0.3684, 0.4852]], "relaxed_in": "r²SCAN+rVV10", "starting_structure": "a measured one from the Crystallography Open Database"}, "ground_state": {"method": "r²SCAN+rVV10", "program": "dft", "energy_above_hull_meV_per_atom": 0, "magnetic_order": "none"}, "notes_on_the_results": {"on_the_method": {"known_error": "We have no test on bands as narrow as its electrons', whose masses depend strongly on the functional, and whose real carriers often hop as small polarons, while in our tests the holes' masses of nine semiconductors were 13% off HSE06's."}}, "run_times": {"this_property": ["r²SCAN+rVV10 single point with band energies, 5 runs (10 atoms, 45 k-points): from 6 s (bands at 63 k-points) to 14 s (bands at 280 k-points) on 16 vCPUs (AMD EPYC), summing to 57 s.", "r²SCAN+rVV10 single point with band energies (10 atoms, 45 k-points, bands at 1 k-point): 7 s on 4 vCPUs (AMD EPYC).", "BoltzTraP2, band interpolation and Boltzmann transport (10 atoms, 12 bands, 573 irreducible k-points): 5 s on 4 vCPUs (AMD EPYC).", "Together these used 16 vCPU-minutes."]}}